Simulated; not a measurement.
{"formula": "LiMn6P4", "space_group": "P-6m2", "property": "magnetic ground state among collinear orders", "method": {"name": "r²SCAN", "program": "dft", "known_error": "On metals of V to Ni other than oxides and halides in our tests, it told rightly whether a magnet has a net moment or is an antiferromagnet in 82 of 96, made strong magnets' net moments 14% too large on average, and gave moments to 13 of 22 that have no magnetic order. Its competing phases and elements may have used any of our builds. Put on one zero, their energies agreed within 0.13 meV per atom in nine of ten, but about one magnetic run in fifty ended in another state."}, "notes": ["The moments are spins alone, and a site's is that within a sphere whose radius is about 0.4 of its atom's shortest bond.", "A label such as Mn1 counts that element's sites, in the structure's order.", "Plain r²SCAN's moments in the antiferromagnetic metals that we tested were about right where the measured ones are large, but 1 to 2 μB too high where those are about 2 μB or less. Plain r²SCAN also gives moments, small or large, to many metals that have no magnetic order."], "caution": "Some of these results are doubtful; see the notes after them.", "values": {"magnetic_order": "antiferromagnetic", "kind_of_order_is_decided_in_this_method": false, "net_moment_μB_per_formula_unit": 0.0, "site_moments_μB": {"Mn1": [2.67, -2.67, 2.59, -2.59], "Mn2": [2.45, -2.45, 2.32, -2.32], "P1": [0.15, -0.15], "P2": [0.15, -0.15, 0.0]}, "list_of_orders": [{"order": "parallel spins", "energy_meV_per_magnetic_atom": 0}, {"order": "the ground state's order (spins opposed in none of the Mn1–Mn2 pairs at 2.69 Å, none of the Mn2–Mn2 pairs at 2.70 Å and 2/3 of the Mn1–Mn1 pairs at 2.74 Å)", "energy_meV_per_magnetic_atom": 2.0}, {"order": "spins opposed in 1/3 of the Mn1–Mn2 pairs at 2.69 Å, none of the Mn2–Mn2 pairs at 2.70 Å and none of the Mn1–Mn1 pairs at 2.74 Å", "energy_meV_per_magnetic_atom": 22}, {"order": "spins opposed in all of the Mn1–Mn2 pairs at 2.69 Å, none of the Mn2–Mn2 pairs at 2.70 Å and none of the Mn1–Mn1 pairs at 2.74 Å", "energy_meV_per_magnetic_atom": 96}]}, "structure": {"cell": {"a": 6.924, "c": 3.336}, "sites": [["Li", "1a", 0, 0, 0], ["Mn", "3j", 0.5348, 0.4652, 0], ["Mn", "3k", 0.2015, 0.7985, 0.5], ["P", "1c", "1/3", "2/3", 0], ["P", "3k", 0.8228, 0.1772, 0.5]], "relaxed_in": "r²SCAN", "starting_structure": "a calculated one, made by putting other elements into a structure from the Materials Project or the Crystallography Open Database and relaxing it with the learned potential PET-OMat"}, "ground_state": {"method": "r²SCAN", "program": "dft", "energy_above_hull_meV_per_atom": 43}, "notes_on_the_results": {"notes": ["By their coarse meshes of k-points, the list's energies can be several meV off.", "The magnetic order is undecided, since the lowest states are too close to rank with confidence. One of them has a net moment of 14.2 μB per formula unit, and the values are for another. Spins are parallel out to 2.70 Å, and opposed in 2/3 of the Mn1–Mn1 pairs at 2.74 Å and in none of the Mn2–Mn2 pairs at 2.74 Å. The spins form (100) layers 1.6 to 2.2 Å apart, three up and three down.", "This is the lowest state found from 21 collinear starts. The list's distances and energies, per Mn, are from rougher runs with fewer k-points, on the structure relaxed from parallel spins. With the two compared states relaxed and with the full k-points, this state lies 1.5 meV per Mn below parallel spins. The list leaves out further states, from +51 up.", "In its magnetic order, a distortion shifts atoms by up to 0.03 Å, which is averaged out in the structure that is given."]}}